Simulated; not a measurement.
{"formula": "CsTl(HF2)2", "space_group": "I422", "property": "spin–orbit splittings at the band edges", "method": {"name": "r²SCAN with spin–orbit coupling", "program": "dft", "known_error": "In our tests on 11 semiconductors with no atom heavier than tellurium, r²SCAN's split-off energies were typically 5% under the measured ones (in Carrier and Wei, arXiv:cond-mat/0403409), while its gaps are usually too narrow, and its spin splittings have had only one test against measurement (Sakano et al., arXiv:1205.3005)."}, "notes": ["The bands, and so the gap, were made self-consistent with spin–orbit coupling, with no atom moved.", "Coordinates of k are in the reciprocal axes of the conventional cell.", "The remaining notes are on the crystal's structure and ground state.", "Without spin–orbit coupling, the gap in r²SCAN of a halide of Tl or Pb is typically about 10% too narrow.", "With spin–orbit coupling a gap in r²SCAN is usually too narrow, so it needn't be nearer the real one than the gap without."], "values": {"r²SCAN_gap_without_the_coupling_eV": 5.64, "r²SCAN_gap_with_the_coupling_eV": 5.11, "valence_top_at": "zone-boundary point k = (0, 0, 1)", "conduction_bottom_at": "near k = (0.41, 0, 0.49)", "valence_spin_splitting_meV": 0, "valence_spin_splitting_coefficient_α_eV_Å": "under 0.05", "conduction_spin_splitting_meV": 130, "conduction_spin_splitting_coefficient_α_eV_Å": 0.67}, "structure": {"cell": {"a": 5.962, "c": 7.569}, "sites": [["Cs", "2a", 0, 0, 0], ["Tl", "2b", 0, 0, 0.5], ["H", "4d", 0, 0.5, 0.25], ["F", "8j", 0.1351, 0.6351, 0.25]], "relaxed_in": "r²SCAN", "starting_structure": "a calculated one from the Open Quantum Materials Database"}, "ground_state": {"method": "r²SCAN", "program": "dft", "energy_above_hull_meV_per_atom": 15, "magnetic_order": "none"}, "notes_on_the_results": {"notes": ["Without the coupling, the conduction edge at the zone-boundary point k = (0.5, 0, 0.5) has three levels within 886 meV. With it, the second pair of levels there lies 1.14 eV higher than the first, and the third 1.63 eV higher. The closest fit to one threefold level has a split-off energy of 1.18 eV. That doesn't count as a value, since levels so far apart may be unrelated, and fit by chance.", "Without the coupling, the valence edge isn't a threefold level that lies clear of the other bands, so it gets no split-off energy.", "Spins at the valence edge: the band's two branches lie within 1 meV of each other. Near the zone-boundary point k = (0, 0, 1) they have no splitting that is linear in k, or one with a coefficient under 0.05 eV Å. The fit gives about 0.014, which is too small to be resolved here.", "Spins at the conduction edge: the band's two branches lie 127 meV apart. The edge lies 0.099 Å⁻¹ from the zone-boundary point k = (0.5, 0, 0.5), where time reversal makes them meet, and 31 meV lower than the band there. Near that point they part by 2αk, with a linear coefficient α of 0.67 eV Å along [3 0 1], 0.23 along [1 0 −2], and next to nothing at right angles to both. The spins keep mostly to one axis, along [2 0 −3]. Their component along it makes up 98% of their squared length, with each direction of k weighted by its splitting squared. The points that are equivalent to it, or nearly, have other axes, and over them all the share is 79%. Rashba's pattern makes up 36% of the spins' squared length, with the same weights."]}, "run_times": {"this_property": ["r²SCAN+SOC single point with band energies (8 atoms, 75 k-points, with a search for the band edges over many further k-points): 15 s on 16 vCPUs (Intel Xeon)."]}}